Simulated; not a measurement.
{"formula": "Sn4TeS3", "space_group": "Pm", "property": "infrared spectrum", "method": {"name": "r²SCAN+rVV10, from the harmonic vibrations at Γ and the Born charges, with the response to a field in r²SCAN", "program": "dft", "known_error": "In our tests of r²SCAN on 200 measured infrared and Raman lines of 41 crystals, half of the frequencies were within 1.6% and nine in ten within 7%, soft ones worst, but no intensity was compared with a measurement."}, "notes": ["By symmetry, the optical modes are 14A′ + 7A″, seen in both Raman and infrared spectra.", "Only a few kinds of bond are examined in naming a mode's motion, so it may also stretch others.", "The lines are at their harmonic, transverse frequencies. Stability away from Γ wasn't calculated. Intensities are areas, averaged over directions and for a mole of the formula as it's written. A relative one has the largest as 100. Brackets give the direction of the field that is absorbed. Only the main shares of the kinetic energy are given.", "The values leave out spin–orbit coupling.", "The remaining notes are on the crystal's structure and ground state.", "Without spin–orbit coupling, a narrow gap in r²SCAN+rVV10 of a compound of Sb, Te, Hg or Tl can be too wide as well as too narrow."], "structure": {"cell": {"a": 4.664, "b": 4.065, "c": 11.295, "beta": 90.16}, "sites": [["Sn", "1a", 0, 0, 0], ["Sn", "1a", 0.1955, 0, 0.4691], ["Sn", "1b", 0.4037, 0.5, 0.7254], ["Sn", "1b", 0.702, 0.5, 0.2116], ["Te", "1a", 0.8493, 0, 0.7415], ["S", "1a", 0.3414, 0, 0.2413], ["S", "1b", 0.351, 0.5, 0.9572], ["S", "1b", 0.8361, 0.5, 0.4359]], "relaxed_in": "r²SCAN+rVV10", "starting_structure": "a calculated one, made by putting other elements into a structure from the Materials Project or the Crystallography Open Database and relaxing it with the learned potential PET-OMat"}, "values": {"infrared_active_lines": 21, "strongest_line_cm-1": 175, "its_intensity_km_per_mol": 1250, "total_intensity_km_per_mol": 5293, "highest_polar_longitudinal_frequency_cm-1": 296, "lines": [{"frequency_cm-1": 37, "symmetry": "A′ (⊥ b)", "relative_intensity": 2, "raman_active": true, "kinetic_energy": "Sn 78%"}, {"frequency_cm-1": 39, "symmetry": "A″ (∥ b)", "relative_intensity": 0, "raman_active": true, "kinetic_energy": "Sn 68%, Te 23%"}, {"frequency_cm-1": 55, "symmetry": "A″ (∥ b)", "relative_intensity": 0, "raman_active": true, "kinetic_energy": "Sn 88%"}, {"frequency_cm-1": 56, "symmetry": "A′ (⊥ b)", "relative_intensity": 0, "raman_active": true, "kinetic_energy": "Sn 80%"}, {"frequency_cm-1": 60, "symmetry": "A′ (⊥ b)", "relative_intensity": 1, "raman_active": true, "kinetic_energy": "Sn 76%, Te 19%"}, {"frequency_cm-1": 69, "symmetry": "A″ (∥ b)", "relative_intensity": 0, "raman_active": true, "kinetic_energy": "Sn 94%"}, {"frequency_cm-1": 74, "symmetry": "A′ (⊥ b)", "relative_intensity": 5, "raman_active": true, "kinetic_energy": "Sn 63%, Te 28%"}, {"frequency_cm-1": 91, "symmetry": "A′ (⊥ b)", "relative_intensity": 2, "raman_active": true, "kinetic_energy": "Sn 84%"}, {"frequency_cm-1": 98, "symmetry": "A′ (⊥ b)", "relative_intensity": 3, "raman_active": true, "kinetic_energy": "Sn 84%"}, {"frequency_cm-1": 118, "symmetry": "A′ (⊥ b)", "relative_intensity": 37, "raman_active": true, "kinetic_energy": "Sn 57%, Te 38%"}, {"frequency_cm-1": 122, "symmetry": "A″ (∥ b)", "relative_intensity": 36, "raman_active": true, "kinetic_energy": "Te 51%, Sn 48%"}, {"frequency_cm-1": 128, "symmetry": "A′ (⊥ b)", "relative_intensity": 31, "raman_active": true, "kinetic_energy": "Te 52%, Sn 48%"}, {"frequency_cm-1": 175, "symmetry": "A″ (∥ b)", "relative_intensity": 100, "raman_active": true, "kinetic_energy": "S 81%, Sn 19%", "motion": "stretches Sn–S"}, {"frequency_cm-1": 191, "symmetry": "A′ (⊥ b)", "relative_intensity": 29, "raman_active": true, "kinetic_energy": "S 76%, Sn 23%", "motion": "stretches Sn–S"}, {"frequency_cm-1": 191, "symmetry": "A″ (∥ b)", "relative_intensity": 14, "raman_active": true, "kinetic_energy": "S 89%", "motion": "stretches Sn–S"}, {"frequency_cm-1": 203, "symmetry": "A″ (∥ b)", "relative_intensity": 3, "raman_active": true, "kinetic_energy": "S 94%", "motion": "stretches Sn–S"}, {"frequency_cm-1": 208, "symmetry": "A′ (⊥ b)", "relative_intensity": 50, "raman_active": true, "kinetic_energy": "S 80%, Sn 19%", "motion": "stretches Sn–S"}, {"frequency_cm-1": 225, "symmetry": "A′ (⊥ b)", "relative_intensity": 38, "raman_active": true, "kinetic_energy": "S 84%", "motion": "stretches Sn–S"}, {"frequency_cm-1": 231, "symmetry": "A′ (⊥ b)", "relative_intensity": 30, "raman_active": true, "kinetic_energy": "S 88%", "motion": "stretches Sn–S"}, {"frequency_cm-1": 241, "symmetry": "A′ (⊥ b)", "relative_intensity": 26, "raman_active": true, "kinetic_energy": "S 91%", "motion": "stretches Sn–S"}, {"frequency_cm-1": 280, "symmetry": "A′ (⊥ b)", "relative_intensity": 15, "raman_active": true, "kinetic_energy": "S 84%, Sn 16%", "motion": "stretches Sn–S"}]}, "ground_state": {"method": "r²SCAN+rVV10", "program": "dft", "energy_above_hull_meV_per_atom": 32, "magnetic_order": "none"}, "notes_on_the_results": {"notes": ["The Born charges, as means over directions and each element's atoms, are 3.58 for Sn, −3.89 for Te and −3.48 for S. A line's dipole needn't follow from the mean Born charges, since their principal values run from 2.07 to 5.41 for Sn, from −5.00 to −2.88 for Te and from −4.84 to −1.98 for S."]}, "run_times": {"this_property": ["r²SCAN+rVV10 finite-difference Γ-point phonons with their ground state (8 atoms, 100 k-points): 8 s on one H100 GPU.", "r²SCAN DFPT permittivity and Born charges with their ground state (8 atoms, 100 k-points, 440-point k-mesh for the density and further k-points of its own for the field's response): 14 min on 4 vCPUs (Intel Xeon 6975P-C).", "Together these used 54 vCPU-minutes and 8 s of an H100."]}}